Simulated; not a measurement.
{"formula": "Y5PtIn2", "space_group": "Pbam", "property": "orbital make-up of the electronic states", "method": {"name": "r²SCAN, with Löwdin's projections of the states", "program": "our DFT code", "known_error": "In our tests on 61 crystals, our DFT code and VASP agreed within 0.05 eV on a centre and 1 point on a share nine times in ten, but another choice of orbitals often changes a share by 10 to 60% of itself, and typically moves a centre by 0.1 eV, or by 0.3 for an early metal's d and 0.7 for a metal's p."}, "notes": ["Our DFT code projects the states on free atoms' orbitals, made orthogonal by Löwdin's method, and our own script averages over energy, so counts and shares are approximate.", "A shell's centre is the mean energy of the middle 80% of its filled states, over all its element's atoms, and its marks are the means around their 10% and 90% points. Its count includes its share of the bonds, so a formally empty shell has one too.", "Energies are from the Fermi level, and states are counted down to −12 eV, or −17 for Y 4d, In 5s and In 5p. A shell may have gaps between its marks, so its centre is a mean and needn't be a level. Weight in a distant band can pull a mark far out, and the centre too.", "Densities of states are of both spins, and are converged to about 5%, except beside narrow peaks and in dips. Those at the Fermi level are averaged over about 0.1 eV, so beside a steep edge they take in its tail.", "The rest of the states lies in shells that aren't named, such as most elements' outer s, or in no orbital, as between the atoms. Most metals' empty p shells aren't projected on, so their neighbours' counts and shares take in part of that weight.", "The d shell of Y is wide enough to take in part of the neighbours' states, so its weight in the filled states and at the Fermi level can be too high.", "These states are calculated without spin–orbit coupling, which would split In 5p and Pt 5d."], "structure": {"cell": {"a": 7.376, "b": 12.563, "c": 4.762}, "sites": [["Y", "2a", 0, 0, 0], ["Y", "4g", 0.1353, 0.2899, 0], ["Y", "4h", 0.1812, 0.5784, 0.5], ["Pt", "2c", 0, 0.5, 0], ["In", "4h", 0.0877, 0.8349, 0.5]], "relaxed_in": "r²SCAN", "starting_structure": "a calculated one from the Alexandria database"}, "values": {"filled_shells": {"Y 4d": {"electrons_per_atom": 2.0, "centre_eV": -1.73, "lower_mark_eV": -4.7, "upper_mark_eV": -0.3}, "Pt 5d": {"electrons_per_atom": 8.9, "centre_eV": -3.79, "lower_mark_eV": -4.0, "upper_mark_eV": -3.4}, "In 5s": {"electrons_per_atom": 1.2, "centre_eV": -5.65, "lower_mark_eV": -6.5, "upper_mark_eV": -3.7}, "In 5p": {"electrons_per_atom": 2.6, "centre_eV": -1.5, "lower_mark_eV": -3.3, "upper_mark_eV": -0.4}}, "states_at_the_fermi_level_per_eV_per_atom": 0.75, "mean_states_per_eV_per_atom_in_ranges_from_the_fermi_level": {"−1.5 to 0 eV": 0.8, "−0.3 to 0 eV": 0.72, "0 to 0.3 eV": 0.82, "0 to 1.5 eV": 0.92}, "shares_at_the_fermi_level_percent": {"Y 4d": 70, "In 5p": 17, "Pt 5d": 2, "In 5s": 1, "the rest": 11}, "states_at_the_fermi_level_per_eV_per_atom_of_its_element": {"Y 4d": 0.84, "Pt 5d": 0.14, "In 5s": 0.018, "In 5p": 0.5}}, "ground_state": {"method": "r²SCAN", "program": "our DFT code", "energy_above_hull_meV_per_atom": 38, "magnetic_order": "none"}, "notes_on_the_results": {"notes": ["Within 1.5 eV of the Fermi level the density of states, per eV and atom and averaged over about 0.1 eV, is highest (1.13) at +1.10 eV. Within 1.5 eV of the Fermi level it is lowest (0.44) at the lower end of that range."]}, "run_times": {"this_property": ["Our DFT code, r²SCAN single point with density of states (16 atoms, 120 k-points, 756-point k-mesh for the density of states): 89 s on 16 vCPUs (Intel Xeon)."]}}